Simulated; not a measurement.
{"title": "On fluorinated rutile SnO₂(110), with 9.3 F per nm², one Sn atom takes 4 OiPr in exchange for the surface's halide", "sort": "ligand exchange", "process": "A model of a step in thermal atomic layer etching. Materials and reagents are varied systematically, so this pair needn't be a known or workable etch.", "surface": "fluorinated rutile SnO₂(110), with 9.3 F per nm². The reacting atom is one of the top Sn atoms, chosen for its bonds to F. It starts with 5 O and 1 F as neighbours, of which 1 F is terminal.", "notation": "Each energy is that of its equation's right side less the left, so it's negative where energy is released. What isn't in square brackets is a gas. OiPr is isopropoxide.", "series": [{"series": "On fluorides and fluorinated surfaces, a metal atom takes 4 OiPr in exchange for the surface's halide", "what_changes": "the surface", "here": "fluorinated rutile SnO₂(110), with 9.3 F per nm²"}, {"series": "On fluorinated rutile SnO₂(110), with 9.3 F per nm², one Sn atom takes 4 of an anionic ligand in exchange for the surface's halide", "what_changes": "the ligand", "here": "OiPr"}, {"series": "On fluorinated rutile SnO₂(110), with 9.3 F per nm², one Sn atom takes one OiPr after another", "what_changes": "their number", "here": 4}, {"series": "On fluorides and fluorinated surfaces, a metal atom takes as many OiPr as its valence", "what_changes": "the surface", "here": "fluorinated rutile SnO₂(110), with 9.3 F per nm²"}], "method": {"slab": "The slab was cut from the bulk crystal, with 4 trilayers, of which the lowest 2 are held. Some of the top layer's O were each exchanged for two F, at places that were sought with the learned potential PET-MAD and ranked in r²SCAN+rVV10. Its back has the same ending, which is held too. For this record DFT relaxed all but the 78 held atoms of the slab's 156 (Sn₄₈O₈₄F₂₄), in a periodic cell of 11.71 by 11.71 Å at 70° (1.29 nm²) that is 35 Å high.", "dft": "Plane-wave PAW DFT in our DFT code, with a cutoff of 570 eV (around which the plane waves fade out), the Γ point alone, Gaussian smearing of 0.02 eV and a dipole correction. Each gas is one molecule in a box, at the same cutoff. Structures were converged on r²SCAN+rVV10's own forces, to 0.03 eV/Å unless a doubt says otherwise, by our optimiser, in which a learned potential only chooses the next point. Each energy is then a single point with a search for lower electronic states, magnetic ones included. The values in HSE06-D3(BJ), rev-vdW-DF2, RPBE and ωB97M-V are such single points on r²SCAN+rVV10's structures, and not those methods' own minima or saddles. RPBE has no dispersion term, so can put a state that dispersion binds, as it does a large adsorbed molecule, far too high.", "search": "Each changed surface was searched with the potential PET-MAD-S 1.6, learned from r²SCAN without spin, with D3(BJ) added, in 432 to 768 relaxations from random starts, short hot dynamics, ligands placed anew and hops of anions. Only forms in which every ligand is whole and bonded to the reacting atom, and no other metal atom has moved by over 1.6 Å, were counted. Those counts include a deeper search, from new starts and with more moves of anions, for the surface with 3 OiPr on its Sn atom and 3 F fewer, the surface with 4 OiPr on its Sn atom and 4 F fewer and the surface without its Sn atom and 4 F. The vacancy was also searched without the limit on moves, which gained 0.1 eV at most. More starts were then made from these states' forms and their relatives' (with other ligands, or more or fewer, on this slab or a like one), and most were first relaxed and ranked with a second learned potential. Such a start led DFT to the given form of [the surface with 3 OiPr on its Sn atom and 3 F fewer] and [the surface with 4 OiPr on its Sn atom and 4 F fewer]. This record's counts and times leave out that ranking, and the starts that weren't kept. Molecules' shapes and spins were searched with the learned potential OrbMol-v2. DFT relaxed the lowest one or few of each, and its own lowest is given. A lower form may exist."}, "known_errors": ["This sort missed our check against the temperatures at which chlorosilanes and TiCl₄ begin to etch fluoride powders, which tests only an order. Over 17 cases, the energy of an atom's whole removal from one flat face in r²SCAN+rVV10 put 28 of 38 like pairs (74%) in the measured order, where the mark was 75% and chance gives 50%. Those cases rest on seven slabs, and no other ligand or sort of surface was tested.", "A search with twice the effort and another seed led DFT to a form of one of the changed surfaces over 0.1 eV lower in 11 of 46 repeated cases (by up to 1.33 eV). Those repeats were made without any deeper search. On halides, slabs with 1.5 to 2.1 times the atoms changed 12 cases' energies by 0.076 eV on average (2.1% of their mean size), and by at most 0.22. VASP, on the same structures and where it found the same total moments, changed 26 cases' energies by 0.035 eV on average (1.3% of their mean size), and by at most 0.18. A finer k-mesh changed 24 cases' energies by 0.007 eV on average (0.2% of their mean size), and by at most 0.08.", "With two or more ligands on the atom, one search alone can miss a far lower form. ", "Molecules and crystals passed our check of the changes between like cases, against measured or tabulated enthalpies, which include the vibrations that these energies lack. r²SCAN+rVV10's mean errors, with their shares of the enthalpies' mean size, were 0.17 eV (5%) for 19 sublimations of halides, 0.10 eV (9%) for 13 gaseous dimers and adducts, 0.31 eV (33%) for 9 gas reactions that each exchange two to four F for Cl (half of it from InF₃ alone) and 0.33 eV (35%) for 4 reactions that form gaseous acetylacetonates. In the first two groups its values mostly lie above the enthalpies. On r²SCAN+rVV10's structures the four shares were 4, 8, 50 and 52% in HSE06-D3(BJ); 11, 10, 39 and 46% in rev-vdW-DF2; 43, 42, 41 and 53% in RPBE; 4, 5, 35 and 24% in ωB97M-V.", "Energies are electronic ones, extrapolated to no smearing, with no zero-point, thermal or entropy terms and no spin–orbit coupling. They hold for this slab and coverage, and the slab's size wasn't varied for this case.", "These are differences between minima. No barrier was calculated, nor any decomposition of the ligands, and each gas is the one written molecule, though some would condense or form larger ones."], "doubts": ["Binding on this face changes with the number of layers. On the bare slab, split water is bound about 0.1 eV (6%) more weakly than with five or six."], "values": [{"quantity": "energy to take up the last ligand from its acid", "definition": "[the surface with 3 OiPr on its Sn atom and 3 F fewer] + iPrOH → [the surface with 4 OiPr on its Sn atom and 4 F fewer] + HF", "eV": {"r²SCAN+rVV10": 1.18, "HSE06-D3(BJ)": 1.23, "rev-vdW-DF2": 1.1, "RPBE": 2.31}, "agreement": "The 3 methods with dispersion agree on the sign, and span 0.13 eV, or 11% of r²SCAN+rVV10's value. RPBE, without dispersion, has the same sign as r²SCAN+rVV10."}, {"quantity": "energy for the atom to leave with its ligands", "definition": "[the surface with 4 OiPr on its Sn atom and 4 F fewer] → [the surface without its Sn atom and 4 F] + Sn(OiPr)₄", "eV": {"r²SCAN+rVV10": 3.35, "HSE06-D3(BJ)": 3.26, "rev-vdW-DF2": 2.6, "RPBE": -0.88, "ωB97M-V": 3.49}, "agreement": "The 4 methods with dispersion agree on the sign, and span 0.89 eV, or 27% of r²SCAN+rVV10's value. RPBE, without dispersion, has the opposite sign to r²SCAN+rVV10."}, {"quantity": "energy for the atom to leave as its plain halide", "definition": "[the starting surface] → [the surface without its Sn atom and 4 F] + SnF₄", "eV": {"r²SCAN+rVV10": 5.96, "HSE06-D3(BJ)": 5.73, "rev-vdW-DF2": 4.69, "RPBE": 2.67, "ωB97M-V": 5.98}, "agreement": "The 4 methods with dispersion agree on the sign, and span 1.29 eV, or 22% of r²SCAN+rVV10's value. RPBE, without dispersion, has the same sign as r²SCAN+rVV10."}, {"quantity": "energy of the whole removal from this site", "definition": "[the starting surface] + 4 iPrOH → [the surface without its Sn atom and 4 F] + Sn(OiPr)₄ + 4 HF", "eV": {"r²SCAN+rVV10": 6.95, "HSE06-D3(BJ)": 6.61, "rev-vdW-DF2": 5.57, "RPBE": 4.26, "ωB97M-V": 6.89}, "agreement": "The 4 methods with dispersion agree on the sign, and span 1.38 eV, or 20% of r²SCAN+rVV10's value. RPBE, without dispersion, has the same sign as r²SCAN+rVV10."}], "notes": ["In the search for the surface with 3 OiPr on its Sn atom and 3 F fewer, the learned potential met a form 2.59 eV below the given one, in which a ligand was no longer bonded to the reacting atom, and which DFT didn't calculate. That form was passed over, so the state may be metastable.", "With 3 OiPr, 2 of the surface's own O have changed site. That state's energy includes this, on which the methods can differ much.", "With 3 OiPr, the Sn atom has moved 2.6 Å from its site, and is already partly removed.", "In the search for the surface with 4 OiPr on its Sn atom and 4 F fewer, the learned potential met a form 3.86 eV below the given one, in which a ligand broke up or bonded to another atom than a metal's, and which DFT didn't calculate. That form was passed over, so the state may be metastable.", "With 4 OiPr, 1 of the surface's own O has changed site. That state's energy includes this, on which the methods can differ much.", "With 4 OiPr, the Sn atom has moved 2.6 Å from its site, and is already partly removed."], "states": {"about": "All of these are r²SCAN+rVV10's, unless a key names another method. An atom's number is its place in the cell, and a bonded neighbour is any atom within about 1.3 times the sum of the covalent radii. A slab's gap and edges are those of the whole thin slab at its k-points, surface states and underside included, so they aren't the material's own. Where a molecule has no bound empty level, its LUMO is a state of its box. The dipole is the whole cell's, and is positive where its positive end is on top. Numbers differ from state to state. Positions are those of the reacting atom, its ligands and their bonded neighbours, or of the atoms around a vacancy, with the vacuum along +z.", "each": [{"state": "the starting surface", "formula": "Sn₄₈O₈₄F₂₄", "bonded_neighbours_Å": {"Sn139": "F151 1.90, O109 2.09, O123 2.09, O131 2.09, O127 2.09, O121 2.09"}, "bonds_that_tie_it_to_the_surface_Å": {"Sn139": [2.09, 2.09, 2.09, 2.09, 2.09]}, "bader_charges_e": {"Sn139": 2.65}, "gap_eV": {"r²SCAN+rVV10": 2.17, "HSE06-D3(BJ)": 3.29}, "band_edges_from_the_vacuum_eV": {"r²SCAN+rVV10": {"highest_filled": -9.93, "lowest_empty": -7.76}, "HSE06-D3(BJ)": {"highest_filled": -10.93, "lowest_empty": -7.64}}, "dipole_e_Å": -0.01, "positions_Å": "O109 7.16 0.92 16.07; O121 9.24 0.74 18.04; O123 6.62 -1.09 18.04; O127 5.08 1.10 18.04; O131 7.70 2.94 18.04; Sn139 7.16 0.92 18.15; F151 7.16 0.92 20.05"}, {"state": "the surface with 3 OiPr on its Sn atom and 3 F fewer", "formula": "Sn₄₈C₉H₂₁O₈₇F₂₁", "other_starts_relaxed_by_dft_lie_higher_by_eV": [0.54, 0.56, 0.64, 0.64], "bonded_neighbours_Å": {"Sn139": "O154 1.94, O176 1.94, O127 2.09, O123 2.14, O165 2.18"}, "bonds_that_tie_it_to_the_surface_Å": {"Sn139": [2.09, 2.14]}, "ligands'_bonds_to_metal_atoms_Å": ["OiPr: O154–Sn139 1.94", "OiPr: O165–Sn139 2.18, O165–Sn140 2.05", "OiPr: O176–Sn139 1.94"], "rise_from_its_starting_place_Å": 2.03, "bader_charges_e": {"Sn139": 2.48, "O154": -1.12, "O165": -1.2, "O176": -1.15, "sum over the ligands": -1.66}, "gap_eV": {"r²SCAN+rVV10": 1.14, "HSE06-D3(BJ)": 2.1}, "dipole_e_Å": 1.54}, {"state": "the surface with 4 OiPr on its Sn atom and 4 F fewer", "formula": "Sn₄₈C₁₂H₂₈O₈₈F₂₀", "other_starts_relaxed_by_dft_lie_higher_by_eV": [0.15], "bonded_neighbours_Å": {"Sn139": "O175 1.93, O153 1.95, O127 2.04, O164 2.13, O186 2.35"}, "bonds_that_tie_it_to_the_surface_Å": {"Sn139": [2.04]}, "ligands'_bonds_to_metal_atoms_Å": ["OiPr: O153–Sn139 1.95", "OiPr: O164–Sn139 2.13, O164–Sn140 2.11", "OiPr: O175–Sn139 1.93", "OiPr: O186–Sn134 2.20, O186–Sn136 2.40, O186–Sn139 2.35"], "rise_from_its_starting_place_Å": 2.16, "bader_charges_e": {"Sn139": 2.47, "O153": -1.17, "O164": -1.19, "O175": -1.12, "O186": -1.18, "sum over the ligands": -2.25}, "gap_eV": {"r²SCAN+rVV10": 1.71, "HSE06-D3(BJ)": 2.68}, "band_edges_from_the_vacuum_eV": {"r²SCAN+rVV10": {"highest_filled": -6.56, "lowest_empty": -4.85}, "HSE06-D3(BJ)": {"highest_filled": -7.38, "lowest_empty": -4.7}}, "dipole_e_Å": 2.09, "positions_Å": "O127 4.96 1.13 18.43; Sn134 3.89 2.82 18.00; Sn136 6.61 4.58 17.99; Sn139 5.73 1.28 20.31; Sn140 4.51 -0.88 18.14; O153 5.03 1.77 22.07; C154 4.17 1.04 22.95; C155 4.18 1.81 24.27; C156 2.77 0.87 22.39; H157 4.61 0.06 23.14; H158 3.73 2.80 24.14; H159 5.20 1.93 24.63; H160 3.60 1.27 25.02; H161 2.28 1.83 22.25; H162 2.17 0.27 23.08; H163 2.79 0.35 21.44; O164 4.89 -0.67 20.20; C165 5.15 -1.87 21.06; C166 6.46 -1.69 21.78; C167 4.00 -2.21 21.98; H168 5.28 -2.68 20.35; H169 6.41 -0.86 22.49; H170 7.29 -1.52 21.09; H171 6.68 -2.60 22.35; H172 3.04 -2.06 21.49; H173 4.07 -3.27 22.21; H174 4.02 -1.67 22.92; O175 7.64 1.06 20.55; C176 8.41 1.60 21.64; C177 9.34 2.70 21.14; C178 9.22 0.47 22.24; H179 7.74 2.02 22.40; H180 9.86 3.18 21.97; H181 10.12 2.25 20.51; H182 8.79 3.47 20.59; H183 9.82 -0.01 21.46; H184 9.90 0.86 23.00; H185 8.59 -0.29 22.70; O186 5.24 3.47 19.62; C187 4.96 4.52 20.71; C188 3.62 4.32 21.36; C189 6.11 4.54 21.68; H190 4.95 5.46 20.16; H191 3.41 5.22 21.94; H192 3.64 3.47 22.03; H193 2.80 4.23 20.65; H194 6.10 3.67 22.34; H195 5.99 5.44 22.30; H196 7.07 4.63 21.18"}, {"state": "iPrOH", "formula": "C₃H₈O", "bonded_neighbours_Å": {"H1": "O2 0.96"}, "bader_charges_e": {"H1": 0.55, "O2": -1.11}}, {"state": "HF", "formula": "HF", "bonded_neighbours_Å": {"H1": "F2 0.92"}, "bader_charges_e": {"H1": 0.72, "F2": -0.72}}, {"state": "the surface without its Sn atom and 4 F", "formula": "Sn₄₇O₈₄F₂₀", "other_starts_relaxed_by_dft_lie_higher_by_eV": [0.21, 0.46], "bonded_neighbours_Å": {"O109": "Sn85 1.97, Sn90 1.98", "O121": "Sn135 1.94, Sn143 1.95", "O131": "Sn136 1.94, Sn143 1.95", "O123": "Sn139 1.95, Sn133 1.95", "O127": "Sn139 1.95, Sn134 1.95", "Sn139": "O123 1.95, O127 1.95, O110 2.01, O126 2.16, O129 2.16", "Sn143": "O131 1.95, O121 1.95, O111 2.01, O122 2.11, O132 2.11", "Sn133": "O123 1.95, O128 2.04, O117 2.05, O115 2.06, F144 2.09, F149 2.15"}, "gap_eV": {"r²SCAN+rVV10": 1.68, "HSE06-D3(BJ)": 2.74}, "dipole_e_Å": 1.01, "positions_Å": "O109 7.17 0.92 16.01; O121 9.44 0.78 18.42; O123 6.51 -1.29 18.44; O127 4.86 1.07 18.44; O131 7.81 3.11 18.42; Sn133 7.75 -2.73 18.02; Sn139 4.66 -0.83 18.03; Sn143 9.67 2.67 18.02"}, {"state": "Sn(OiPr)₄", "formula": "SnC₁₂H₂₈O₄", "other_starts_relaxed_by_dft_lie_higher_by_eV": [0.05], "bonded_neighbours_Å": {"Sn1": "O24 1.96, O13 1.96, O35 1.96, O2 1.96"}, "bader_charges_e": {"Sn1": 2.42, "O2": -1.17, "O13": -1.17, "O24": -1.17, "O35": -1.17}, "homo_lumo_gap_eV": {"r²SCAN+rVV10": 4.63, "HSE06-D3(BJ)": 5.8}, "positions_Å": "Sn1 10.31 10.15 10.24; O2 12.09 10.92 10.01; C3 12.45 11.50 8.75; C4 13.88 12.00 8.90; C5 11.49 12.61 8.36; H6 12.42 10.72 7.98; H7 14.54 11.19 9.20; H8 13.92 12.78 9.66; H9 14.24 12.42 7.96; H10 11.47 13.38 9.13; H11 10.47 12.23 8.23; H12 11.79 13.07 7.42; O13 9.90 9.31 8.52; C14 8.54 8.98 8.19; C15 8.57 8.35 6.82; C16 7.94 8.06 9.24; H17 7.95 9.91 8.16; H18 7.55 8.11 6.49; H19 9.15 7.42 6.84; H20 9.02 9.02 6.10; H21 8.53 7.14 9.32; H22 6.91 7.79 8.98; H23 7.91 8.54 10.22; O24 10.41 8.95 11.78; C25 11.66 8.43 12.24; C26 11.34 7.20 13.06; C27 12.40 9.48 13.05; H28 12.28 8.14 11.38; H29 10.71 7.47 13.91; H30 10.81 6.46 12.45; H31 12.26 6.73 13.44; H32 12.64 10.35 12.43; H33 13.34 9.08 13.44; H34 11.79 9.80 13.89; O35 8.79 11.35 10.58; C36 8.56 11.82 11.92; C37 9.72 12.68 12.39; C38 7.26 12.59 11.88; H39 8.45 10.96 12.59; H40 9.54 13.05 13.40; H41 9.86 13.52 11.72; H42 10.66 12.10 12.42; H43 7.35 13.45 11.21; H44 7.00 12.95 12.88; H45 6.45 11.96 11.52"}, {"state": "SnF₄", "formula": "SnF₄", "bonded_neighbours_Å": {"Sn1": "F5 1.88, F4 1.88, F2 1.88, F3 1.88"}, "bader_charges_e": {"Sn1": 2.72, "F5": -0.68}}]}, "run_times": ["r²SCAN+rVV10 relaxation in our DFT code, with the learned potential PET-MAD choosing the steps, 16 runs (151 to 196 atoms): 72 to 774 s each on 16 vCPUs (AMD EPYC, AMD EPYC 9755, Intel Xeon).", "r²SCAN+rVV10 single point in our DFT code, with a search for lower electronic states, 16 runs (151 to 196 atoms): 98 to 300 s each on 16 vCPUs (AMD EPYC, AMD EPYC 9755, Intel Xeon).", "search for low forms with the learned potential PET-MAD and D3(BJ), 11 runs (151 to 196 atoms): 1,717 to 6,696 s each on 16 vCPUs (AMD EPYC, Intel Xeon).", "search for low forms with the learned potential PET-MAD and D3(BJ) (156 atoms): 2,001 s on 32 vCPUs (Intel Xeon).", "rev-vdW-DF2 single point in our DFT code, with a search for lower electronic states, 5 runs (151 to 196 atoms): 67 to 207 s each on 16 vCPUs (AMD EPYC, AMD EPYC 9755, Intel Xeon).", "RPBE single point in our DFT code, with a search for lower electronic states, 5 runs (151 to 196 atoms): 55 to 147 s each on 16 vCPUs (AMD EPYC, AMD EPYC 9755, Intel Xeon).", "HSE06-D3(BJ) single point in our DFT code, with a search for lower electronic states (156 atoms): 15 s on one H200.", "ωB97M-V single point in our DFT code, with a search for lower electronic states (156 atoms): 35 s on one H200.", "HSE06-D3(BJ) single point in our DFT code, with a search for lower electronic states, 2 runs (186 to 196 atoms): 22 to 26 s each on one H100.", "ωB97M-V single point in our DFT code, with a search for lower electronic states (196 atoms): 47 s on one H100.", "search for a molecule's low forms with the learned potential OrbMol-v2, 4 runs (2 to 45 atoms): 13 to 484 s each on 8 vCPUs (AMD EPYC).", "r²SCAN+rVV10 relaxation of a molecule in our DFT code, with the learned potential OrbMol-v2 choosing the steps, 5 runs (2 to 45 atoms): 12 to 183 s each on 16 vCPUs (AMD EPYC).", "r²SCAN+rVV10 single point of a molecule in our DFT code, with a search for lower electronic states, 3 runs (2 to 12 atoms): 32 to 40 s each on 8 vCPUs (AMD EPYC).", "rev-vdW-DF2 single point of a molecule in our DFT code, with a search for lower electronic states, 3 runs (2 to 12 atoms): 18 to 24 s each on 8 vCPUs (AMD EPYC).", "RPBE single point of a molecule in our DFT code, with a search for lower electronic states, 3 runs (2 to 12 atoms): 9 to 14 s each on 8 vCPUs (AMD EPYC).", "HSE06-D3(BJ) single point of a molecule in our DFT code, with a search for lower electronic states, 2 runs (2 to 12 atoms): 19 to 32 s each on 8 vCPUs (AMD EPYC).", "a run of our DFT code that needed more memory (12 atoms): 41 s on 8 vCPUs (AMD EPYC).", "ωB97M-V single point of a molecule in our DFT code, with a search for lower electronic states, 2 runs (5 to 12 atoms): 13 to 16 s each on one H200.", "ωB97M-V single point of a molecule in our DFT code, with a search for lower electronic states (2 atoms): 66 s on 8 vCPUs (AMD EPYC).", "HSE06-D3(BJ) single point in our DFT code, with a search for lower electronic states, 2 runs (151 atoms): 732 to 964 s each on 16 vCPUs (AMD EPYC, Intel Xeon).", "ωB97M-V single point in our DFT code, with a search for lower electronic states, 2 runs (151 atoms): 1,204 to 1,850 s each on 16 vCPUs (AMD EPYC, Intel Xeon).", "r²SCAN+rVV10 single point of a molecule in our DFT code, with a search for lower electronic states, 2 runs (45 atoms): 185 to 188 s each on 16 vCPUs (AMD EPYC 9755, Intel Xeon 6975P-C).", "rev-vdW-DF2 single point of a molecule in our DFT code, with a search for lower electronic states (45 atoms): 99 s on 16 vCPUs (AMD EPYC 9755).", "RPBE single point of a molecule in our DFT code, with a search for lower electronic states (45 atoms): 47 s on 16 vCPUs (AMD EPYC 9755).", "HSE06-D3(BJ) single point of a molecule in our DFT code, with a search for lower electronic states (45 atoms): 279 s on 16 vCPUs (AMD EPYC 9755).", "ωB97M-V single point of a molecule in our DFT code, with a search for lower electronic states (45 atoms): 34 s on one H100.", "HSE06-D3(BJ) single point of a molecule in our DFT code, with a search for lower electronic states (5 atoms): 10 s on one H200."]}